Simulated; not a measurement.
{"reaction": "GeMe3(acac) → GeMe2(acac) + Me", "what": "Loss of Me from (acetylacetonato)trimethylgermane as a radical, in the gas", "ligands": {"Me": "methyl", "acac": "acetylacetonato"}, "about": "Each species is calculated as one uncharged molecule in vacuum, in its lowest form found, whatever its form in a real solid, liquid or vapour. Molecules are chosen to fill series, and some have never been made.", "series": ["Loss of Me from MMe3(acac) as a radical, in the gas", "Loss of Me from GeMe3Z as a radical, in the gas"], "method": {"program": "The DFT code, in Gaussian basis sets, with all electrons and scalar relativity (X2C).", "structures": "Shapes, conformers and spins were searched with the learned potential OrbMol-v2. The lowest few of each spin were then relaxed in PBE0-D3(BJ), which also gave the harmonic vibrations. That used x2c-TZVPPall on C and H, and the energies' basis on other atoms.", "energies": "Single points on those structures, each with a search for lower electronic states, in x2c-TZVPPall (quadruple zeta from K on) with added diffuse functions, and with no counterpoise correction. Open shells are unrestricted, and so is a singlet where that lowers it. Each species has the spin that is lowest in ωB97M-V, which is the main method. ωB97M(2) is a double hybrid.", "CCSD(T)": "On restricted Hartree–Fock orbitals, in x2c-TZVPPall, plus MP2's change on going to x2c-QZVPPall with added diffuse functions. Hf to Hg instead have cc-pwCVTZ-PP and cc-pwCVQZ-PP, with core potentials. The valence is correlated, with any shells just under it, and the rest is frozen. It isn't extrapolated to a complete basis.", "thermal_terms": "An ideal gas at 1 bar, of rigid rotors with PBE0-D3(BJ)'s unscaled harmonic vibrations. The entropy of modes under about 100 cm⁻¹ is damped by Grimme's formula. Only one conformer counts, so entropies and free energies of floppy molecules are rough. All the methods share these terms, and the spin–orbit shift.", "charges_and_bond_orders": "Intrinsic charges and spin populations come from the DFT code's own form of intrinsic atomic orbitals, and bond orders are Wiberg–Mayer indices in similar orbitals.", "spin_orbit_coupling": "Only degenerate radicals' first-order lowering is counted, from their PBE0 orbitals, or for a free atom from the DFT code's built-in PBE atom."}, "check_against_measurements": "On 36 measured main-group bond enthalpies (nearly all to H, halogens or alkyls, and none of them to Ga or In), ωB97M-V is off by a mean of 10 kJ/mol (3.1%), and passes the marks that were set beforehand. Its changes between like molecules are 18% off, and 40 of the 40 clear ones have the right sign. The other methods' mean errors are PBE0-D3(BJ) 4.7% on 39, r²SCAN-D4 5.4% on 39, ωB97M(2) 3.3%, CCSD(T) 3.3% on 38. Cases that the two ωB97M functionals were probably fitted to don't count for those.", "check_of_the_search": "Of 139 random reactions that were searched again, with 2.5 times the effort and other random starts, 0 of 263 species and 2 of 32 saddles came out over 4 kJ/mol lower. The largest fall in a barrier was 41 kJ/mol (13%). The reaction enthalpies moved by a mean of 0.1 kJ/mol (0.04%). That leaves out 1 whose repeat hadn't ended.", "products_less_reactants": {"enthalpy_at_298_K_kJ_per_mol": {"ωB97M-V": 247.4, "PBE0-D3(BJ)": 227.2, "r²SCAN-D4": 211.5, "ωB97M(2)": 248.4, "CCSD(T)": 236.9}, "agreement": "The 5 values agree on its sign. They span 37 kJ/mol, or 15% of ωB97M-V's.", "its_parts_kJ_per_mol": {"ωB97M-V electronic energy": 265.1, "spin–orbit shift": 0.0, "PBE0-D3(BJ) zero-point energy": -20.5, "heating to 298 K": 2.9}, "PBE0-D3(BJ)_entropy_at_298_K_J_per_mol_K": 140, "ωB97M-V_Gibbs_energy_at_1_bar_kJ_per_mol": {"298 K": 206, "500 K": 175, "700 K": 145}, "D3(BJ)_dispersion's_part_of_PBE0's_value_kJ_per_mol": 10.4}, "the_broken_bond_in_PBE0-D3(BJ)": {"ligand": "Me", "distances_Å": {"Ge–C": 1.949}, "bond_order": 0.88, "relaxed_force_constant_N_per_m": 255, "ligand's_intrinsic_charge_e": -0.27, "ligand's_Bader_charge_e": -0.4, "electronic_energy_to_part_the_unrelaxed_fragments_kJ_per_mol": 377, "their_relaxation_afterwards_kJ_per_mol": {"the rest": -99, "the ligand": -33}}, "ceilings_on_the_rate": {"method": "A rough ceiling, as no path was searched: the equilibrium constant, times the rate at which the two products would rejoin if every collision of hard spheres 5 Å across did so, and at most kT/h. A barrier to rejoining, a change of spin or the need to line up makes the real rate lower, perhaps by powers of ten. It's the forward rate alone, in the high-pressure limit, so a small molecule at a reactor's pressure can be far slower, and a surface far faster. The rates aren't checked against measurements, and an error of 10 kJ/mol changes one 8-fold at 300 °C. The methods share their entropies, whose error can be tenfold too, and isn't in the spread.", "200 °C": {"log10_of_the_rate_per_s": {"ωB97M-V": -9.8, "PBE0-D3(BJ)": -7.6, "r²SCAN-D4": -5.8, "ωB97M(2)": -9.9, "CCSD(T)": -8.6}, "spread_across_methods_in_powers_of_ten": 4.1, "in_ωB97M-V": {"set_by": "the products' parting", "ΔH_kJ_per_mol": 247, "log10_of_the_prefactor_of_exp(−ΔH/RT)_per_s": 17.5}}, "300 °C": {"log10_of_the_rate_per_s": {"ωB97M-V": -5.0, "PBE0-D3(BJ)": -3.2, "r²SCAN-D4": -1.7, "ωB97M(2)": -5.1, "CCSD(T)": -4.0}, "spread_across_methods_in_powers_of_ten": 3.4, "in_ωB97M-V": {"set_by": "the products' parting", "ΔH_kJ_per_mol": 247, "log10_of_the_prefactor_of_exp(−ΔH/RT)_per_s": 17.5}}, "400 °C": {"log10_of_the_rate_per_s": {"ωB97M-V": -1.6, "PBE0-D3(BJ)": -0.1, "r²SCAN-D4": 1.2, "ωB97M(2)": -1.7, "CCSD(T)": -0.8}, "spread_across_methods_in_powers_of_ten": 2.9, "in_ωB97M-V": {"set_by": "the products' parting", "ΔH_kJ_per_mol": 246, "log10_of_the_prefactor_of_exp(−ΔH/RT)_per_s": 17.5}}}, "species": [{"species": "GeMe3(acac)", "name": "(acetylacetonato)trimethylgermane", "formula": "C8H16GeO2", "spin": "singlet", "starts_relaxed": {"by the learned potential": 40, "by DFT, until clearly higher": 3}, "in_PBE0-D3(BJ)": {"bonds_to_the_centre": [{"ligand": "Me", "count": 2, "distances_Å": {"Ge–C": 1.932}, "bond_order": 0.91, "relaxed_force_constant_N_per_m": 271, "ligand's_intrinsic_charge_e": -0.22}, {"ligand": "Me", "count": 1, "distances_Å": {"Ge–C": 1.949}, "bond_order": 0.88, "relaxed_force_constant_N_per_m": 255, "ligand's_intrinsic_charge_e": -0.27}, {"ligand": "acac", "count": 1, "binds": "by 1 of its 2 possible donor atoms", "distances_Å": {"Ge–O": [1.851, 2.736]}, "sum_of_those_bonds'_orders": 0.68, "relaxed_force_constant_N_per_m": 233, "ligand's_intrinsic_charge_e": -0.51}], "angles_degrees": {"C–Ge–C": [109, 120], "C–Ge–O": [96, 109, 110]}, "centre's_charge_e": {"intrinsic": 1.23, "Bader": 1.83}, "dipole_moment_D": 1.61, "highest_filled_level_eV": -6.65, "orbital_gap_eV": 5.7, "zero_point_energy_kJ_per_mol": 584.7, "entropy_at_298_K_J_per_mol_K": 532, "strongest_harmonic_infrared_bands_[cm⁻¹,km/mol]": [[1270, 159], [1444, 78], [1456, 105], [1611, 508], [1742, 351]], "atoms_Å": "Ge 0.000 0.000 0.000; C 1.366 0.408 1.304; H 2.340 0.253 0.840; H 1.272 -0.258 2.162; H 1.297 1.446 1.618; C -1.588 1.104 -0.122; H -1.757 1.377 -1.164; H -1.458 2.017 0.455; H -2.454 0.550 0.242; C -0.521 -1.869 0.187; H -0.990 -2.030 1.160; H 0.355 -2.514 0.112; H -1.230 -2.150 -0.592; C 0.884 4.282 -2.193; C 0.817 2.827 -1.804; O 0.907 2.504 -0.624; C 0.666 1.885 -2.883; C 0.700 0.527 -2.770; C 0.697 -0.334 -3.994; O 0.776 -0.177 -1.671; H 1.012 4.896 -1.305; H 1.713 4.453 -2.883; H -0.031 4.574 -2.715; H 0.606 2.286 -3.886; H 0.682 0.253 -4.910; H 1.584 -0.971 -3.986; H -0.171 -0.997 -3.972"}}, {"species": "GeMe2(acac)", "name": "(acetylacetonato)dimethylgermanium", "formula": "C7H13GeO2", "spin": "doublet", "⟨S²⟩_in_ωB97M-V": 0.777, "starts_relaxed": {"by the learned potential": 24, "by DFT, until clearly higher": 1}, "in_PBE0-D3(BJ)": {"bonds_to_the_centre": [{"ligand": "Me", "count": 1, "distances_Å": {"Ge–C": 1.928}, "bond_order": 0.89, "relaxed_force_constant_N_per_m": 274, "ligand's_intrinsic_charge_e": -0.23}, {"ligand": "Me", "count": 1, "distances_Å": {"Ge–C": 1.918}, "bond_order": 0.92, "relaxed_force_constant_N_per_m": 285, "ligand's_intrinsic_charge_e": -0.21}, {"ligand": "acac", "count": 1, "binds": "by 2 of its 2 possible donor atoms", "distances_Å": {"Ge–O": [1.791, 1.791]}, "sum_of_those_bonds'_orders": 1.44, "ligand's_intrinsic_charge_e": -0.96}], "angles_degrees": {"C–Ge–C": [119], "C–Ge–O": [108, 109], "O–Ge–O": [102]}, "centre's_charge_e": {"intrinsic": 1.4, "Bader": 2.02}, "centre's_intrinsic_spin_population": 0.01, "dipole_moment_D": 1.86, "highest_filled_level_eV": -3.8, "orbital_gap_eV": 3.18, "zero_point_energy_kJ_per_mol": 486.0, "entropy_at_298_K_J_per_mol_K": 477, "strongest_harmonic_infrared_bands_[cm⁻¹,km/mol]": [[1014, 74], [1321, 142], [1418, 73], [1430, 162], [3016, 132]], "atoms_Å": "Ge 0.000 0.000 0.000; C 1.893 -0.353 -0.084; H 2.426 0.520 -0.458; H 2.090 -1.203 -0.737; H 2.245 -0.584 0.921; C -0.947 0.441 -1.609; H -1.996 0.606 -1.371; H -0.864 -0.376 -2.325; H -0.531 1.346 -2.052; C -0.930 -2.857 2.640; C -0.695 -1.490 2.118; O -0.811 -1.403 0.761; C -0.409 -0.391 2.912; C -0.230 0.923 2.507; C 0.018 2.054 3.432; O -0.291 1.300 1.197; H -1.923 -3.218 2.351; H -0.205 -3.568 2.229; H -0.859 -2.878 3.727; H -0.331 -0.577 3.975; H 0.030 1.717 4.468; H -0.758 2.820 3.325; H 0.974 2.542 3.212"}}, {"species": "Me", "name": "methyl radical", "formula": "CH3", "smiles": "[CH3]", "spin": "doublet", "⟨S²⟩_in_ωB97M-V": 0.753}], "run_times": ["search over shapes, conformers and spins, with the learned potential OrbMol-v2, 3 runs (4 to 27 atoms): 14 to 389 s each on 4 vCPUs (AMD EPYC).", "PBE0-D3(BJ) relaxations and vibrations, in the DFT code (27 atoms): 263 s on 16 vCPUs (AMD EPYC).", "single points in four functionals, with PBE0's charges and bond orders, in the DFT code (27 atoms): 152 s on 16 vCPUs (AMD EPYC).", "PBE0-D3(BJ) relaxations and vibrations, in the DFT code (23 atoms): 415 s on 8 vCPUs (AMD EPYC).", "single points in four functionals, with PBE0's charges and bond orders, in the DFT code (23 atoms): 157 s on 8 vCPUs (AMD EPYC).", "PBE0-D3(BJ) relaxations and vibrations, in the DFT code (4 atoms): 14 s on 4 vCPUs (Intel Xeon).", "single points in four functionals, with PBE0's charges and bond orders, in the DFT code (4 atoms): 15 s on 4 vCPUs (AMD EPYC).", "CCSD(T) in a triple-zeta basis, and MP2 in a quadruple-zeta one, in the DFT code, 2 runs (23 to 27 atoms): 41 to 54 s each on one H200.", "CCSD(T) in a triple-zeta basis, and MP2 in a quadruple-zeta one, in the DFT code (4 atoms): 4 s on 4 vCPUs (AMD EPYC).", "PBE0-D3(BJ) single points of the two unrelaxed fragments, in the DFT code (23 atoms): 12 s on 8 vCPUs (AMD EPYC)."]}